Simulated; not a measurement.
{"formula": "Mg2ZnSeS2", "space_group": "Cmc2_1", "property": "point defect", "of": {"defect": "S vacancy"}, "method": {"name": "DD-RSH-CAM supercell at one k-point, with the atoms held where r²SCAN left them after a search in PBEsol, and corrected for its size", "program": "VASP 6.6.1, with our DFT code for the band gap and the permittivities, and pydefect 0.10.1 for the correction", "known_error": "Seven anion vacancies' levels were 0.2 eV from measured ones on average."}, "notes": ["Charges from +2 to −2 were calculated, in a supercell of 48 atoms whose images lie 9.6 Å apart. There, at one mean-value k-point, away from Γ, VASP relaxed 15 defect structures with PBEsol, and then, with r²SCAN, the best at each charge that the defect held. A relaxation stops, often at its first step in the second functional, once it is predicted to gain under 4 meV more in the first or 8 meV in the second, and that gain is counted. One that runs out of steps may have up to 50 meV left. The size correction (after Kumagai and Oba) uses a static permittivity of 7.0 to 7.6 by axis.", "Only the nearest neighbours are listed, so longer bonds may be left out.", "The remaining notes are on the crystal's structure and ground state.", "The gap in r²SCAN is typically 20 to 30% too narrow, by our tests."], "values": {"host_band_gap_eV": 4.69, "stable_charges": [2, 0, -1], "transition_levels": [{"charges": "+2/0", "above_valence_band_eV": 2.55, "below_conduction_band_eV": 2.14}, {"charges": "0/-1", "above_valence_band_eV": 4.38, "below_conduction_band_eV": 0.31}]}, "structure": {"cell": {"a": 11.991, "b": 6.971, "c": 6.532}, "sites": [["Mg", "8b", 0.1706, 0.1625, 0], ["Zn", "4a", 0, 0.3251, 0.4845], ["Se", "4a", 0, 0.3421, 0.8607], ["S", "8b", 0.163, 0.1692, 0.3759]], "relaxed_in": "r²SCAN", "starting_structure": "a calculated one from the Alexandria database"}, "ground_state": {"method": "r²SCAN", "program": "our DFT code", "energy_above_hull_meV_per_atom": 36, "magnetic_order": "none"}, "notes_on_the_results": {"notes": ["VASP then ran DD-RSH-CAM on five of the defect's structures and on the perfect cell, with the atoms held. Those are the states that were stable in r²SCAN or might become so, and the hybrid hasn't tested any other charge. The valence-band top is the perfect cell's highest level, moved by r²SCAN's step from its k-point to the true top, and the gap of 4.7 eV is DD-RSH-CAM's by our DFT code. DD-RSH-CAM's share of exact exchange falls from 100% at short range to 22% at long range, which is the inverse of the crystal's electronic permittivity, and is half way between at 0.4 Å.", "As the Fermi level rises through the gap, the defect's charge goes from +2 to 0, then −1. (+2/0) lies 2.55 eV above the valence-band top and 2.14 eV below the conduction-band bottom. It takes more than one electron at once (negative U), and there the charge +1 lies 0.19 eV higher. (0/−1) lies 4.38 eV above the valence-band top and 0.31 eV below the conduction-band bottom.", "Counting from the valence-band top, the study from r²SCAN's energies, in HSE06's gap of 3.8 eV, has (+2/0) at 1.90 eV; (0/−1) at 3.70 eV. That puts (+2/0) 1.91 eV and (0/−1) 0.11 eV below HSE06's conduction-band bottom.", "At a charge of +2, one Mg atom nearby moves 1.1 Å away from the site, and then has 3 S at 2.38 to 2.81 Å and 1 Se at 2.48 Å, while 2 other Mg atoms move 0.6 Å away from the site. At a charge of 0, its nearest Zn (at first 2.35 Å away) moves about 0.55 Å inwards, and its 3 nearest Mg (at first 2.45 Å away) move about 0.15 Å inwards. At a charge of −1, with one unpaired electron and 51% of the atoms' spin on one Zn and two Mg, its nearest Zn (at first 2.35 Å away) moves about 0.6 Å inwards, and its 3 nearest Mg (at first 2.45 Å away) move about 0.3 Å inwards."]}, "run_times": {"this_property": ["Our DFT code, r²SCAN DFPT permittivity and Born charges with their ground state (12 atoms, 36 k-points, further k-points of its own for the field's response): 16 s on 16 vCPUs (AMD EPYC).", "Our DFT code, RPA@r²SCAN dielectric matrix at one q-point with its ground state (12 atoms, 4 k-points, 1,139 empty bands, 150 eV screening cutoff): 36 s on 16 vCPUs (AMD EPYC).", "Our DFT code, DD-RSH-CAM single point (12 atoms, 3×3×3 k-mesh): 35 s on 16 vCPUs (AMD EPYC).", "Our DFT code, r²SCAN single point (12 atoms, 36 k-points): 14 s on 4 vCPUs (Intel Xeon Platinum 8259CL).", "Our DFT code, HSE06 single point (12 atoms, 3×3×3 k-mesh): 29 s on 16 vCPUs (AMD EPYC).", "Our DFT code, r²SCAN single point with band energies (12 atoms, 105 k-points, bands at 4 k-points): 11 s on 4 vCPUs (Intel Xeon 6975P-C).", "Our DFT code, r²SCAN DFPT Γ-point phonons, permittivity and Born charges with their ground state (12 atoms, 36 k-points, further k-points of its own for the field's response): 39 s on 16 vCPUs (AMD EPYC).", "pydefect, finite-size charge corrections, 18 runs: 2 to 3 s each on 4 vCPUs, summing to 38 s.", "Its runs, timed or not, include those on the perfect crystal, and the semilocal search for the defect's structures."]}}